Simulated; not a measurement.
{"formula": "NiGa", "space_group": "Pm-3m", "property": "relaxed structure and ground state", "method": {"name": "LDA", "program": "dft", "in_general": "The crystal is relaxed with density functional theory in a plane-wave PAW code, using LDA, the local density approximation, with spin. DFT starts from a learned potential's guess (PET-MAD or PET-OMat) where that lies near the starting structure, and from the starting structure too where the guess goes far. A few collinear magnetic orders are tried wherever a moment survives, and the relaxation keeps the starting symmetry unless such an order lowers it. All this is at 0 K, for perfectly ordered crystals, without zero-point energy, spin–orbit coupling, a Hubbard U or long-range dispersion forces.", "caveats": ["Its PAW files were made for PBE, and in tests two programs' LDA formation energies typically differed by 0.01 eV per atom, and by 0.02 in oxides."]}, "values": {"volume_Å3_per_atom": 11.46, "density_g_per_cm3": 9.3, "formation_energy_eV_per_atom": -0.427, "band_gap_eV": 0.0, "magnetic_order": "none"}, "structure": {"cell": {"a": 2.841}, "sites": [["Ni", "1a", 0, 0, 0], ["Ga", "1b", 0.5, 0.5, 0.5]], "relaxed_in": "LDA", "starting_structure": "a measured one from the Crystallography Open Database", "before_relaxation": {"space_group": "Pm-3m", "cell": {"a": 2.886}, "sites": [["Ni", "1a", 0, 0, 0], ["Ga", "1b", 0.5, 0.5, 0.5]]}}, "measured": ["Measured at an unlisted temperature: a = 2.886 Å (Guérin and Guivarc’h, Journal of Applied Physics 66, 2122, 1989; COD 1523760). The relaxed volume is 4.6% smaller."], "notes_on_the_results": {"notes": ["Relaxed NiGa: space group Pm-3m, 2 atoms in the primitive cell, 11.46 Å³ per atom, 9.30 g/cm³", "Neighbours: Ni has 8 Ga at 2.46 Å and 6 Ni at 2.84 Å. Ga has 8 Ni at 2.46 Å and 6 Ga at 2.84 Å.", "Formation energy: −0.427 eV per atom, from ferromagnetic fcc Ni (space group Fm-3m) and α-Ga (space group Cmce).", "Magnetism: no moments. No lower state came from starting with parallel spins.", "Band gap (LDA): none, so it is a metal. The density of states at the Fermi level, averaged over about 0.1 eV, is 0.40 per eV per atom."]}, "run_times": {"this_calculation": ["LDA single point, 4 runs (2 atoms): from 2 s (500 k-points, spin-polarised) to 5 s (2,916 k-points, spin-polarised, light settings) on 4 vCPUs, summing to 12 s.", "LDA relaxation, 2 runs (2 atoms): 4 s (4,000 k-points, 6 steps) and 5 s (9,826 k-points, 4 steps) on 4 vCPUs (AMD EPYC).", "LDA single point with band energies (2 atoms, 2,048 k-points, bands at 285 k-points): 3 s on 4 vCPUs (AMD EPYC).", "Together these used 96 vCPU-seconds."]}}